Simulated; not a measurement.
{"formula": "Ba2AgSi3", "space_group": "Fddd", "property": "point defect", "of": {"defect": "P on Si's site", "site": ["Si", "16f", 0.125, 0.4653, 0.125]}, "method": {"name": "r²SCAN supercell at one k-point, searched from several starting structures in PBEsol, corrected for its size, and set against HSE06's band edges", "program": "VASP 6.6.1, with our DFT code for the band edges and the permittivity, and pydefect 0.10.1 for the correction", "known_error": "Twenty donors' levels were 0.15 eV from measured ones on average, but the seven deeper than 0.1 eV were 0.4 off and the worst 1.4; formation energies were 0.5 eV off for Schottky and Frenkel pairs, nearly all in halides, and a like calculation of neutral oxygen vacancies was 0.8 eV off; those tests had no host whose gap r²SCAN closes."}, "notes": ["Aligned by the mean electrostatic potential, HSE06's valence-band top lies 0.11 eV below r²SCAN's, and its conduction-band bottom 0.01 eV below r²SCAN's, whose gap is 0.07 eV with the supercell's settings. Unless it is said below, a deep level stays put while those edges move, so its depth changes by that edge's shift.", "Only the nearest neighbours are listed, so longer bonds may be left out.", "The remaining notes are on the crystal's structure and ground state.", "In an intermetallic compound, boride, carbide or silicide of a transition metal, the gap in r²SCAN can be too wide as well as too narrow."], "caution": "Some of these results are doubtful; see the notes after them.", "structure": {"origin_choice": 2, "cell": {"a": 8.615, "b": 14.934, "c": 19.893}, "sites": [["Ba", "16g", 0.125, 0.125, 0.0006], ["Ba", "16g", 0.125, 0.125, 0.5004], ["Ag", "16f", 0.125, 0.292, 0.125], ["Si", "16f", 0.125, 0.4653, 0.125], ["Si", "32h", 0.114, 0.2953, 0.878]], "relaxed_in": "r²SCAN", "starting_structure": "a measured one from the Crystallography Open Database"}, "values": {"host_band_gap_eV": 0.17, "stable_charges": [1, 0], "transition_levels": [{"charges": "+1/0", "above_valence_band_eV": 0.16, "below_conduction_band_eV": 0.01, "kind": "shallow donor"}], "formation_energy_with_fermi_level_at_valence_band_top_eV": {"+1": 0.29, "0": 0.45}, "formation_energy_with_fermi_level_in_mid_gap_eV": 0.37, "growth_for_these_energies": {"favours_the_defect": "most", "chemical_potentials_from_elements_at_0_K_eV": {"P": -1.21, "Si": 0.0}, "in_equilibrium_with": ["elemental Ag", "solid Ba₂SiP₂ (structure by analogy)"]}}, "ground_state": {"method": "r²SCAN", "program": "our DFT code", "energy_above_hull_meV_per_atom": 0, "magnetic_order": "none"}, "notes_on_the_results": {"notes": ["Charges from +1 to −1 were calculated, in a supercell of 72 atoms whose images lie 12.4 Å apart. There, at one mean-value k-point, away from Γ, VASP relaxed eleven defect structures with PBEsol, and then, with r²SCAN, the best at each charge that the defect held. A relaxation stops, often at its first step in the second functional, once it is predicted to gain under 4 meV more in the first or 8 meV in the second, and that gain is counted. One that runs out of steps may have up to 50 meV left. The size correction (after Kumagai and Oba) uses a static permittivity of 27 to 41 by axis, from our DFT code's perturbation theory with r²SCAN. That functional gives this crystal a direct gap of only 0.11 eV, so the permittivity is a rough one, from a coarse k-mesh that avoids the points of high symmetry. Of two sites it is on the one that is lowest at a charge of +1, by 0.04 eV in PBEsol. Its other charges were started only there, and on another site its levels may differ.", "The level (+1/0) is shallow: no deeper state of its electron was found by a search that began in PBEsol, and a hydrogen-like model with a calculated band mass of 0.79 free-electron masses binds it by roughly 0.011 eV.", "At a charge of +1, it has 2 Si at 2.35 Å and 1 Ag at 2.66 Å, where Si had 2 Si at 2.38 Å and 1 Ag at 2.59 Å.", "At a charge of −1 the extra electrons spread widely from each of the search's usual starting structures that settled in PBEsol, whose conduction band lies too low. So four distorted starting structures were relaxed again at a k-point where that band lies 0.13 eV higher. None gave a settled structure with those electrons localised in the gap. A DX centre isn't ruled out.", "The remaining notes are on the crystal's structure and ground state.", "Learned potentials relaxed some other structures of this formula and put them higher, and DFT didn't calculate them, so one may still be lower."]}, "run_times": {"this_property": ["Our DFT code, r²SCAN single point (24 atoms, 3×3×3 k-mesh): 19 s on 4 vCPUs (AMD EPYC).", "Our DFT code, HSE06 single point with band energies, 3 runs (24 atoms, 45 k-points): from 5.8 min (bands at 2 k-points) to 7.0 min (bands at 4 k-points) on 32 vCPUs (AMD EPYC), summing to 19 min.", "Our DFT code, r²SCAN single point with band energies (24 atoms, 45 k-points, bands at 4 k-points): 13 s on 16 vCPUs (AMD EPYC).", "Our DFT code, r²SCAN DFPT permittivity and Born charges with their ground state (24 atoms, 3×3×3 k-mesh): 11 min on 16 vCPUs (AMD EPYC).", "Our DFT code, r²SCAN DFPT Γ-point phonons with their ground state (24 atoms, 3×3×3 k-mesh): 77 min on 16 vCPUs (AMD EPYC).", "pydefect, finite-size charge corrections, 10 runs: 2 to 3 s each on 4 vCPUs (Intel Xeon), summing to 27 s.", "Its runs, timed or not, include those on the perfect crystal, and any on an element, but not those behind its hull of competing phases."]}}